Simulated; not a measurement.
{"formula": "Y3PdAgAuIn3", "space_group": "P-6", "property": "relaxed structure and formation energy", "method": {"name": "r²SCAN", "program": "our DFT code", "known_error": "On alloys and other crystals with few anions or none in our tests, it missed measured formation enthalpies by 0.05 eV per atom and volumes by 1.5% on average. Its competing phases and elements may have used any of our builds. Put on one zero, their energies agreed within 0.13 meV per atom in nine of ten, but about one magnetic run in fifty ended in another state."}, "notes": ["A learned potential took the relaxation's first steps, and DFT finished it. No distortion of lower symmetry was looked for, except any that an order of spins or orbitals brings, so the crystal may be unstable against one.", "The values with spin–orbit coupling rest on a further run, with no atom moved. All the others leave it out. In our tests on six compounds, our DFT code and VASP differed by 0.01 eV per atom on average in the coupling's effect on the formation energy.", "The hull is built from a list of measured and predicted phases of these elements, in the same method. Most of those were relaxed by a learned potential and then loosely by DFT, which in a few left the potential's cell as it was.", "In our tests the cohesive energies of 22 transition metals missed by 0.4 eV per atom on average, and a compound carries its elements' errors in proportion.", "The states at the Fermi level are averaged over about 0.1 eV.", "Our list of phases has no other structure of this formula, so none was compared."], "structure": {"cell": {"a": 7.801, "c": 3.841}, "sites": [["Y", "3j", 0.327, 0.0714, 0], ["Pd", "1b", 0, 0, 0.5], ["Ag", "1c", "1/3", "2/3", 0], ["Au", "1f", "2/3", "1/3", 0.5], ["In", "3k", 0.071, 0.671, 0.5]], "relaxed_in": "r²SCAN", "before_relaxation": {"source": "a calculated one from the Open Quantum Materials Database", "space_group": "P-6", "cell": {"a": 7.816, "c": 3.894}, "sites": [["Y", "3j", 0.3266, 0.0713, 0], ["Pd", "1b", 0, 0, 0.5], ["Ag", "1c", "1/3", "2/3", 0], ["Au", "1f", "2/3", "1/3", 0.5], ["In", "3k", 0.0711, 0.6715, 0.5]]}}, "values": {"formation_energy_eV_per_atom": -0.775, "energy_above_hull_meV_per_atom": 0, "cohesive_energy_eV_per_atom": 4.1, "band_gap_eV": 0.0, "states_at_fermi_level_per_eV_per_atom": 0.37, "unenhanced_sommerfeld_coefficient_mJ_per_K2_per_mol_of_atoms": 0.87, "density_g_per_cm3": 8.39, "volume_Å3_per_atom": 22.49, "magnetic_order": "none", "formation_energy_with_spin_orbit_eV_per_atom": -0.786, "band_gap_with_spin_orbit_eV": 0.0, "states_at_fermi_level_with_spin_orbit_per_eV_per_atom": 0.38, "dimensions_of_bonding": 3, "is_polar": false, "nearest_neighbours_Å": {"Ag–In": 2.82, "Pd–In": 2.88, "Au–In": 2.93, "Y–Pd": 3.01}, "neighbours": {"Y": "2 Pd at 3.01 Å, 2 Au at 3.08 Å, 1 Ag at 3.18 Å and 6 In (2 at 3.20, 2 at 3.35 and 2 at 3.44 Å)", "Pd": "3 In at 2.88 Å and 6 Y at 3.01 Å", "Ag": "6 In at 2.82 Å and 3 Y at 3.18 Å", "Au": "3 In at 2.93 Å and 6 Y at 3.08 Å", "In": "2 Ag at 2.82 Å, 1 Pd at 2.88 Å, 1 Au at 2.93 Å and 6 Y (2 at 3.20, 2 at 3.35 and 2 at 3.44 Å)"}, "shortest_distances_of_other_pairs_Å": {"In–In": 3.57, "Y–Y": 3.84, "Pd–Pd": 3.84, "Ag–Ag": 3.84, "Au–Au": 3.84}, "lowest_mixture_of_other_formulas": [{"formula": "Y3PdAu2In3", "space_group": "P-62m", "share_of_atoms": 0.5, "formation_energy_eV_per_atom": -0.907, "structure_is_from": "OQMD"}, {"formula": "YAgIn", "space_group": "P-62m", "share_of_atoms": 0.25, "formation_energy_eV_per_atom": -0.513, "structure_is_by_analogy": true}, {"formula": "Y3Pd2AgIn3", "space_group": "P-62m", "share_of_atoms": 0.25, "formation_energy_eV_per_atom": -0.776, "structure_is_from": "OQMD"}], "energy_above_that_mixture_meV_per_atom": 0}, "notes_on_the_results": {"notes": ["The formation energy is relative to hcp Y (ferromagnetic in r²SCAN, unlike the real metal; the moments lower that metal by about 40 meV per Y atom), fcc Pd (ferromagnetic in r²SCAN, unlike the real metal; the moments lower that metal by about 10 meV per Pd atom), fcc Ag, fcc Au and tetragonal In.", "No lower state came from starting with parallel spins."]}, "run_times": {"relaxation_and_ground_state": ["The learned potential PET-MAD, first guess at the structure, which DFT may not use (9 atoms): 13 s on 4 vCPUs (AMD EPYC).", "Our DFT code, r²SCAN single point, 5 runs (9 atoms): from 11 s (54 k-points, spin-polarised) to 26 s (637 k-points) on 4 vCPUs (AMD EPYC), summing to 89 s.", "Our DFT code, r²SCAN relaxation (9 atoms, 250 k-points, 5 steps): 11 s on 16 vCPUs (AMD EPYC).", "Our DFT code, r²SCAN single point with band energies (9 atoms, 250 k-points, bands at 152 k-points): 19 s on 16 vCPUs (Intel Xeon).", "Our DFT code, r²SCAN single point with density of states (9 atoms, 128 k-points, 1,024-point k-mesh for the density of states): 10 s on 16 vCPUs (AMD EPYC).", "Our DFT code, r²SCAN+SOC single point with density of states (9 atoms, 128 k-points, 1,024-point k-mesh for the density of states): 32 s on 16 vCPUs (AMD EPYC).", "Together these used 26 vCPU-minutes."]}}